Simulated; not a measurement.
{"formula": "Y2NiSn3", "space_group": "Cm", "property": "Mössbauer parameters", "of": {"nucleus": "119Sn"}, "method": {"name": "r²SCAN", "program": "dft", "known_error": "In our tests its isomer shifts missed 27 measured ones by 0.12 mm/s on average, and its splittings were typically a quarter off, and too large for tin(II)."}, "notes": ["The parameters are for atoms at rest. Velocities are for the γ ray of 23.87 keV. The splitting has the sign of eQVzz, for the excited level's tabulated quadrupole moment Q of −132 mb (Stone, IAEA, INDC(NDS)-0833, 2021). A site's number counts its element's sites in the structure's order.", "The isomer shift is against CaSnO₃ or SnO₂, from the density at the nucleus by a straight line that is fitted to the measured shifts of 27 sites. How well it ranks similar crystals hasn't been tested.", "Spin–orbit coupling is left out, which can move the gradients at and beside Sn. In our tests it moved some heavy elements' by next to nothing, and Bi's in Bi₂Se₃ by over half.", "Where the asymmetry is near 1, the signs and Vzz's axis say little."], "values": {"sites": {"Sn1": {"isomer_shift_mm_per_s": 1.98, "quadrupole_splitting_mm_per_s": 1.37, "Vzz_1e21_V_per_m2": -14.5, "asymmetry": 0.95, "Vzz_axis": "towards a neighbouring Ni"}, "Sn2": {"isomer_shift_mm_per_s": 2.0, "quadrupole_splitting_mm_per_s": -0.68, "Vzz_1e21_V_per_m2": 7.43, "asymmetry": 0.8, "Vzz_axis": "at 19° to its shortest bond (to Ni)"}, "Sn3": {"isomer_shift_mm_per_s": 1.87, "quadrupole_splitting_mm_per_s": 1.76, "Vzz_1e21_V_per_m2": -20.0, "asymmetry": 0.63, "Vzz_axis": "along b"}}, "mean_isomer_shift_mm_per_s": 1.95}, "structure": {"cell": {"a": 11.048, "b": 4.505, "c": 7.254, "beta": 129.5}, "sites": [["Y", "2a", 0, 0, 0], ["Y", "2a", 0.1282, 0, 0.6053], ["Ni", "2a", 0.3819, 0, 0.5502], ["Sn", "2a", 0.3982, 0, 0.2077], ["Sn", "2a", 0.6642, 0, 0.9229], ["Sn", "2a", 0.753, 0, 0.43]], "relaxed_in": "r²SCAN", "starting_structure": "a calculated one from the Alexandria database"}, "ground_state": {"method": "r²SCAN", "program": "dft", "energy_above_hull_meV_per_atom": 85, "magnetic_order": "none"}, "notes_on_the_results": {"notes": ["By Löwdin's projections, Sn1's valence shell holds 1.41 s and 2.89 p electrons, of which the p orbital along the axis of Vzz holds 1.10 electrons, and the two across it 0.89 each on average; Sn2's valence shell holds 1.38 s and 2.88 p electrons, of which the p orbital along the axis of Vzz holds 0.87 electrons, and the two across it 1.00 each on average; Sn3's valence shell holds 1.41 s and 2.97 p electrons, of which the p orbital along the axis of Vzz holds 1.13 electrons, and the two across it 0.92 each on average. These counts move charge from anions to cations, so they compare only between sites with like neighbours, and to about 0.03 electron. In our tests such counts followed large changes of a gradient, but not always those of about 10%. In a few test crystals an s electron was worth about +3.6 mm/s of shift, and a p electron −0.4."]}, "run_times": {"this_property": ["r²SCAN single point with electric field gradients, 2 runs (6 atoms): 33 s (1,440 k-points) and 53 s (2,880 k-points) on 16 vCPUs (Intel Xeon).", "r²SCAN single point (6 atoms, 672 k-points): 83 s on 4 vCPUs (Intel Xeon).", "Together these used 28 vCPU-minutes."]}}